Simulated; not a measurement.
{"case": "H as an interstitial at the interface of TiSi(010) on Si(110)", "method": "The results below are calculated by density functional theory, and not measured. Each follows the name of its functional. The learned potential PET-MAD relaxed 336 starting structures. From its lowest, the roomiest holes and displacements of the best, r²SCAN in our DFT code (PAW, 500 eV, Gaussian smearing of 0.1 eV) relaxed 31 to 0.02 eV/Å on a shifted 3×3 k-mesh, and gave the listed sites' values on 6×5. The slab has a dipole correction. Its two ends are held, at the distance that PET-MAD's relaxation or else the clean cell gave, unless r²SCAN's stress across it was over 0.3 GPa and so reset that. HSE06, also in our DFT code, ran on the whole cell at r²SCAN's structures. Its value is its difference from r²SCAN on 4×3, added to r²SCAN's. Taking that on 3×3 instead moves the energies and shifts that are given by up to 0.01 eV. For 3 of HSE06's sites our DFT code warned that a state with a gap or unpaired electrons might lie lower, which wasn't pursued. Band edges are the bulk crystal's in the same functional, placed in the cell by the potential at its atoms. For the lower density, only each region's lowest site, and any undistorted rival of a distorted one, were relaxed again by r²SCAN in a wider cell, with spin where they had it and values on 3×3. The meshes leave a change of under about 0.03 eV between the densities unresolved. A site has spin only where a moment is given. Nothing has spin–orbit coupling.", "check_against_measurements": "This method failed its check against measurements: r²SCAN missed 14 segregation and partition energies at silicides and germanides by 0.46 eV (root mean square), against 0.28 eV for guessing zero, though nearly all of those rest on one study each and about half weren't at equilibrium. Its shifts at the lowest site missed 22 measured changes in the effective barrier, mostly at unknown densities of dopant, by 0.26 eV, against 0.29 eV for guessing no change, and had the right sign for only 11 of the 15 that were 0.1 eV or more. No measurement tested the segregation energy from the semiconductor's interior, which site is lowest, the barriers themselves, or any value in HSE06 or at the lower density.", "numerical_checks": "In 24 cases at contacts, r²SCAN single points in VASP came within 0.08 eV of our DFT code's for one segregation energy each and any shift, and a finer k-mesh moved those by up to 0.04 eV. A longer search found no lower site for that energy but for a form of Se in Si that only a dense sheet can take. A slab thinner by a fifth moved four dopants' energies at one contact by up to 0.07 eV from the semiconductor's interior and 0.13 eV from the metal's.", "limits": "This is one ordered interface at 0 K, with one dopant atom in each cell. It has no steps, dislocations, vacancies, clusters or second phases, which can dominate a real sample, and nothing tests whether so much of the dopant would dissolve.", "interface": "Calculated figures here are r²SCAN's, unless another method is named. TiSi (FeB type, space group Pnma, with a = 6.51, b = 3.63 and c = 4.99 Å before straining) is laid with its (010) face on Si(110), and its [1 0 −1] direction along the semiconductor's [0 0 1]. The semiconductor has r²SCAN's own lattice, and the contact is strained to fit it, by −0.2% along that direction and −2.8% across it, with a shear strain of 3.8%. That leaves it under a mean compression of 5.2 GPa, which a relaxed film lacks. That stress raises a dopant's energy inside the contact by about 0.16 eV for each 5 Å³ that it adds, and does the opposite for one that shrinks the crystal. This orientation was picked because it fits a small cell, and needn't be the one in which a real film grows. The Si ends in a plane of 6 Si. The next plane has 2 Si, and the one over it 4 Ti and 4 Si. At the interface, 2 Si lie off the contact's own sites, and are counted with it. The bonds from the semiconductor to the contact, up to 1.2 times the sum of the covalent radii, are 7 Si–Ti of 2.59 to 3.10 Å and 6 Si–Si of 2.33 to 2.62 Å. The slab has 29 Å of the semiconductor under 16 Å of the contact. The contact's far face is held on the strained crystal's sites, and is bare. The clean slab is calculated without spin, though r²SCAN would give that face moments of up to 0.3 μB an atom. Hydrogen closes every bond of the semiconductor's far face. The learned potential PET-MAD searched over where each crystal ends and how the two lie, with single atoms of Ti and Si added or removed, and r²SCAN relaxed 10 of its lowest structures. The lowest of those was taken. Short anneals with that potential then found no lower arrangement of the same atoms. The search may have missed a lower structure, and kept only abrupt ones, so any mixing or further reaction of the two crystals is left out. The structure wasn't compared with a measured one.", "definitions": "The segregation energy is that of the cell with H on the lowest site found at the interface, less that with it on the lowest found in one side's interior, both as an interstitial. It is negative where the dopant prefers the interface, which reaches from about 3.6 Å under the boundary to 4.4 Å over it. The boundary is the height at which Si, below, meets TiSi. The energies in sites count from that lowest site at the interface. Every cell is neutral and has one dopant, so in an interior too the dopants form a sheet. Its carriers can pass to the other side, 1 to 2 nm away, so that reference isn't a bulk crystal's at a set Fermi level. The shift is the doped cell's barrier for electrons less the clean cell's, from the electrostatic potential at the deep atoms of each side, so that it includes any band bending in the first 1 to 2 nm. The barrier for holes changes by as much the other way. A barrier lies between the Fermi level and a band edge of bulk Si, and is negative where the Fermi level is in that band. H was also tried in place of Si or Ti, with DFT only where the potential put that near the lowest. Sites that replace different atoms are compared at the chemical potentials that the crystals Si and TiSi set.", "warnings": ["Some of these results are doubtful; see the notes after them."], "dopant_density_in_1e14_per_cm2": 1.59, "segregation_energy_eV": {"from the interior of Si": {"r2SCAN": -1.77, "HSE06": -1.98}, "from the interior of TiSi": {"r2SCAN": -0.42, "HSE06": -0.53}}, "electron_barrier_shift_eV": {"r2SCAN": 0.06, "HSE06": 0.08}, "lowest_site_at_the_interface": {"relaxed_in": "r2SCAN", "place": "the interface", "sort": "as an interstitial", "height_over_the_boundary_A": -0.2, "neighbours": "1 Si at 1.64 Å and 1 Ti at 1.82 Å"}, "partition_energy_eV": {"inside TiSi less inside Si": {"r2SCAN": -1.35, "HSE06": -1.45}}, "barriers_eV": {"r2SCAN": {"clean": {"for electrons": 0.29, "for holes": 0.49}, "doped": {"for electrons": 0.35, "for holes": 0.43}}, "HSE06": {"clean": {"for electrons": 0.42, "for holes": 0.73}, "doped": {"for electrons": 0.5, "for holes": 0.65}}}, "at_a_lower_density_in_r2SCAN": {"dopant_density_in_1e14_per_cm2": 0.8, "segregation_energy_eV": {"from the interior of Si": -1.79, "from the interior of TiSi": -0.39}, "electron_barrier_shift_eV": 0.03, "neighbours_at_the_interface": "1 Si at 1.63 Å and 1 Ti at 1.83 Å"}, "sites": [{"relaxed_in": "r2SCAN", "place": "the interior of Si", "sort": "as an interstitial", "height_over_the_boundary_A": -16.1, "neighbours": "2 Si at 1.60 to 1.61 Å", "counts_as_the_interface": false, "energy_eV": {"r2SCAN": 1.82}, "raises_the_upper_ends_levels_against_the_lowers_by_eV": {"r2SCAN": 0.32}}, {"relaxed_in": "r2SCAN", "place": "the interior of Si", "sort": "as an interstitial", "height_over_the_boundary_A": -15.1, "neighbours": "2 Si at 1.62 Å", "counts_as_the_interface": false, "energy_eV": {"r2SCAN": 1.77, "HSE06": 1.98}, "raises_the_upper_ends_levels_against_the_lowers_by_eV": {"r2SCAN": 0.27}}, {"relaxed_in": "r2SCAN", "place": "the interface", "sort": "as an interstitial", "height_over_the_boundary_A": -0.2, "neighbours": "1 Si at 1.64 Å and 1 Ti at 1.82 Å", "counts_as_the_interface": true, "energy_eV": {"r2SCAN": 0.0, "HSE06": 0.0}, "electron_barrier_shift_eV": {"r2SCAN": 0.06, "HSE06": 0.08}}, {"relaxed_in": "r2SCAN", "place": "the interface", "sort": "as an interstitial", "height_over_the_boundary_A": -0.1, "neighbours": "1 Si at 1.62 Å and 1 Ti at 1.82 Å", "counts_as_the_interface": true, "energy_eV": {"r2SCAN": 0.3}, "electron_barrier_shift_eV": {"r2SCAN": -0.06}}, {"relaxed_in": "r2SCAN", "place": "the interface", "sort": "as an interstitial", "height_over_the_boundary_A": 3.5, "neighbours": "4 Ti at 1.95 to 2.02 Å", "counts_as_the_interface": true, "energy_eV": {"r2SCAN": 0.36}, "electron_barrier_shift_eV": {"r2SCAN": -0.01}}, {"relaxed_in": "r2SCAN", "place": "the interface", "sort": "as an interstitial", "height_over_the_boundary_A": 3.5, "neighbours": "4 Ti at 1.95 to 2.05 Å", "counts_as_the_interface": true, "energy_eV": {"r2SCAN": 0.34}, "electron_barrier_shift_eV": {"r2SCAN": -0.02}}, {"relaxed_in": "r2SCAN", "place": "the interior of TiSi", "sort": "as an interstitial", "height_over_the_boundary_A": 5.3, "neighbours": "4 Ti at 1.95 to 2.02 Å", "counts_as_the_interface": false, "energy_eV": {"r2SCAN": 0.42, "HSE06": 0.53}}, {"relaxed_in": "r2SCAN", "place": "the interior of TiSi", "sort": "as an interstitial", "height_over_the_boundary_A": 7.1, "neighbours": "4 Ti at 1.96 to 2.03 Å", "counts_as_the_interface": false, "energy_eV": {"r2SCAN": 0.46}}], "change_in_an_electrons_potential_energy": {"about": "In r²SCAN, with the dopant on that lowest site: the median over the other atoms in slices of 4 Å, against the deep atoms of Si.", "height_over_the_boundary_A": [-30, -27, -23, -18, -13, -9, -6, -2, 2, 6, 10, 14, 16], "eV": [0.0, 0.0, 0.0, 0.0, 0.0, 0.0, 0.01, -0.01, -0.05, -0.05, -0.06, -0.06, -0.06]}, "structures": {"about": "Cartesian positions in Å, both relaxed in r²SCAN. The doped one has the lowest site at the interface, and began from PET-MAD's relaxed structure. Atoms count from 1.", "cell": [[3.8496, 5.4442, 0.0], [-7.6993, 5.4442, 0.0], [0.0, 0.0, 60.0668]], "boundary_z": 37.27, "held_atoms": [1, 2, 3, 4, 13, 14, 15, 16, 25, 26, 27, 28, 37, 38, 39, 40, 41, 42, 149, 150, 151, 152, 153, 154, 155, 156, 169, 170, 171, 172, 173, 174, 175, 176], "clean": ["Si -3.870 5.435 7.718", "Si -1.946 6.774 7.718", "Si -1.946 8.147 9.627", "Si -3.870 4.062 9.627", "Si -3.870 5.424 11.549", "Si -1.945 6.785 11.549", "Si -1.944 8.146 13.472", "Si -3.869 4.063 13.472", "Si -3.868 5.424 15.397", "Si -1.943 6.785 15.397", "Si -1.943 8.146 17.322", "Si -3.867 4.063 17.322", "Si 3.829 5.435 7.717", "Si -5.795 6.774 7.717", "Si 1.904 2.703 9.626", "Si -3.870 9.506 9.626", "Si 3.830 5.424 11.548", "Si -5.794 6.785 11.548", "Si 1.905 2.702 13.471", "Si -3.869 9.507 13.471", "Si 3.831 5.424 15.395", "Si -5.793 6.785 15.395", "Si 1.907 2.702 17.319", "Si -3.867 9.507 17.320", "Si -0.021 5.435 7.717", "Si 1.904 6.774 7.717", "Si -1.946 2.703 9.626", "Si -0.021 4.062 9.626", "Si -0.020 5.424 11.549", "Si 1.905 6.785 11.548", "Si -1.944 2.702 13.472", "Si -0.019 4.063 13.472", "Si -0.019 5.424 15.397", "Si 1.906 6.785 15.396", "Si -1.943 2.702 17.321", "Si -0.018 4.063 17.322", "H -3.870 4.567 6.501", "H -1.946 7.642 6.501", "H -3.870 10.011 6.500", "H -5.794 7.641 6.500", "H -0.020 4.567 6.501", "H -1.945 2.198 6.501", "Si -3.867 5.424 19.248", "Si -1.942 6.785 19.248", "Si -1.942 8.145 21.174", "Si -3.866 4.063 21.173", "Si -3.866 5.423 23.099", "Si -1.941 6.785 23.100", "Si -1.941 8.144 25.027", "Si -3.866 4.062 25.026", "Si -3.866 5.420 26.955", "Si -1.942 6.783 26.956", "Si -1.943 8.137 28.888", "Si -3.867 4.055 28.883", "Si 3.833 5.424 19.244", "Si -5.791 6.786 19.243", "Si 1.909 2.703 21.166", "Si -3.866 9.508 21.168", "Si 3.835 5.425 23.091", "Si -5.789 6.786 23.088", "Si 1.911 2.705 25.009", "Si -3.863 9.509 25.014", "Si 3.839 5.428 26.936", "Si -5.786 6.789 26.928", "Si 1.916 2.714 28.841", "Si -3.856 9.514 28.859", "Si -0.017 5.424 19.247", "Si 1.908 6.785 19.245", "Si -1.942 2.702 21.169", "Si -0.017 4.063 21.172", "Si -0.016 5.424 23.098", "Si 1.909 6.785 23.093", "Si -1.941 2.702 25.017", "Si -0.016 4.064 25.024", "Si -0.016 5.424 26.952", "Si 1.911 6.784 26.940", "Si -1.939 2.699 28.863", "Si -0.016 4.065 28.880", "Si -3.873 5.412 30.814", "Si -1.949 6.777 30.822", "Si -1.957 8.107 32.773", "Si -3.889 4.034 32.742", "Si -3.887 5.393 34.677", "Si -1.949 6.738 34.726", "Si -2.080 7.944 36.746", "Si -4.039 3.983 36.582", "Si -3.848 10.880 30.779", "Si -5.777 6.797 30.752", "Si 1.938 2.745 32.643", "Si -3.837 9.536 32.710", "Si 0.026 0.054 34.607", "Si -5.761 6.829 34.536", "Si 2.049 2.935 36.284", "Si -3.714 9.740 36.615", "Si -0.017 5.426 30.813", "Si 1.913 6.780 30.781", "Si -1.945 2.708 32.690", "Si -0.016 4.061 32.741", "Si -0.009 5.392 34.701", "Si 1.890 6.778 34.590", "Si -2.051 2.660 36.531", "Si -0.061 4.017 36.655", "Ti 1.283 3.524 38.951", "Ti -7.450 5.613 38.976", "Si -0.340 5.495 38.693", "Si -1.035 2.499 38.875", "Ti -1.170 4.171 40.784", "Ti 1.240 3.502 42.593", "Ti -7.474 5.580 42.590", "Ti 1.639 6.272 40.656", "Si 0.246 1.966 40.794", "Si -0.033 5.640 42.552", "Si -1.223 2.342 42.585", "Si -4.755 9.577 40.792", "Ti -1.151 4.175 44.399", "Ti 1.645 6.260 44.406", "Si 0.252 1.948 44.417", "Si -4.762 9.583 44.425", "Ti -2.688 6.306 38.860", "Ti -3.601 2.720 38.799", "Si -3.770 8.521 38.936", "Si -5.036 4.799 38.818", "Ti -5.006 6.885 40.763", "Ti -2.602 6.204 42.540", "Ti -3.651 2.860 42.541", "Ti -2.185 8.980 40.799", "Si -3.597 4.656 40.682", "Si -3.902 8.329 42.608", "Si -5.032 5.088 42.573", "Si -0.919 6.832 40.683", "Ti -5.015 6.884 44.422", "Ti -2.191 8.996 44.403", "Si -3.590 4.670 44.398", "Si -0.912 6.859 44.396", "Si -5.215 6.891 38.025", "Si 1.828 6.035 37.887", "Ti 1.243 3.489 46.245", "Ti -7.487 5.585 46.249", "Si -0.045 5.621 46.237", "Si -1.210 2.359 46.239", "Ti -1.163 4.175 48.072", "Ti 1.244 3.483 49.911", "Ti -7.496 5.581 49.913", "Ti 1.651 6.263 48.072", "Si 0.250 1.952 48.071", "Si -0.045 5.618 49.897", "Si -1.207 2.355 49.897", "Si -4.760 9.579 48.072", "Ti -1.162 4.168 51.736", "Ti 1.244 3.487 53.567", "Ti -7.494 5.583 53.567", "Ti 1.649 6.264 51.736", "Si 0.251 1.951 51.736", "Si -0.045 5.616 53.567", "Si -1.208 2.355 53.567", "Si -4.762 9.579 51.736", "Ti -2.606 6.205 46.234", "Ti -3.646 2.857 46.238", "Si -3.887 8.338 46.244", "Si -5.050 5.076 46.240", "Ti -5.014 6.892 48.073", "Ti -2.607 6.204 49.912", "Ti -3.648 2.858 49.912", "Ti -2.193 8.986 48.073", "Si -3.598 4.673 48.069", "Si -3.894 8.339 49.897", "Si -5.054 5.077 49.898", "Si -0.912 6.856 48.069", "Ti -5.011 6.890 51.736", "Ti -2.606 6.209 53.567", "Ti -3.645 2.861 53.567", "Ti -2.201 8.986 51.736", "Si -3.599 4.673 51.736", "Si -3.894 8.338 53.567", "Si -5.058 5.077 53.567", "Si -0.912 6.857 51.736"], "doped": ["Si -3.870 5.435 7.732", "Si -1.946 6.774 7.732", "Si -1.946 8.147 9.641", "Si -3.870 4.062 9.641", "Si -3.862 5.430 11.561", "Si -1.937 6.791 11.565", "Si -1.930 8.159 13.485", "Si -3.855 4.076 13.487", "Si -3.848 5.443 15.409", "Si -1.923 6.804 15.412", "Si -1.916 8.171 17.334", "Si -3.841 4.088 17.336", "Si 3.829 5.435 7.732", "Si -5.795 6.774 7.732", "Si 1.904 2.703 9.640", "Si -3.870 9.506 9.640", "Si 3.838 5.430 11.560", "Si -5.786 6.791 11.563", "Si 1.919 2.714 13.483", "Si -3.855 9.520 13.486", "Si 3.851 5.443 15.407", "Si -5.772 6.804 15.409", "Si 1.934 2.727 17.331", "Si -3.841 9.533 17.334", "Si -0.021 5.435 7.732", "Si 1.904 6.774 7.732", "Si -1.946 2.703 9.641", "Si -0.021 4.062 9.641", "Si -0.012 5.430 11.561", "Si 1.913 6.791 11.564", "Si -1.930 2.714 13.484", "Si -0.005 4.076 13.487", "Si 0.002 5.443 15.409", "Si 1.927 6.804 15.410", "Si -1.916 2.727 17.332", "Si 0.009 4.088 17.335", "H -3.870 4.567 6.516", "H -1.946 7.642 6.516", "H -3.870 10.011 6.515", "H -5.794 7.641 6.515", "H -0.020 4.567 6.516", "H -1.945 2.198 6.515", "Si -3.834 5.455 19.259", "Si -1.909 6.817 19.262", "Si -1.902 8.183 21.185", "Si -3.826 4.101 21.187", "Si -3.820 5.467 23.111", "Si -1.895 6.829 23.114", "Si -1.888 8.195 25.039", "Si -3.813 4.113 25.040", "Si -3.806 5.478 26.966", "Si -1.881 6.841 26.970", "Si -1.876 8.204 28.899", "Si -3.800 4.122 28.897", "Si 3.866 5.456 19.255", "Si -5.758 6.817 19.256", "Si 1.948 2.740 21.176", "Si -3.826 9.545 21.181", "Si 3.881 5.469 23.102", "Si -5.744 6.830 23.101", "Si 1.963 2.755 25.019", "Si -3.811 9.559 25.027", "Si 3.897 5.484 26.946", "Si -5.728 6.844 26.940", "Si 1.980 2.774 28.851", "Si -3.792 9.575 28.872", "Si 0.016 5.455 19.258", "Si 1.941 6.817 19.258", "Si -1.902 2.739 21.180", "Si 0.023 4.101 21.185", "Si 0.030 5.468 23.108", "Si 1.955 6.829 23.106", "Si -1.888 2.752 25.027", "Si 0.036 4.113 25.036", "Si 0.043 5.480 26.961", "Si 1.969 6.840 26.951", "Si -1.875 2.761 28.871", "Si 0.049 4.126 28.890", "Si -3.795 5.486 30.826", "Si -1.874 6.853 30.837", "Si -1.867 8.197 32.783", "Si -3.797 4.113 32.755", "Si -3.796 5.504 34.661", "Si -1.852 6.869 34.750", "Si -1.927 8.029 36.833", "Si -3.617 4.466 36.791", "Si -3.779 10.945 30.790", "Si -5.708 6.862 30.764", "Si 2.005 2.821 32.646", "Si -3.763 9.603 32.721", "Si 0.108 0.104 34.629", "Si -5.694 6.896 34.528", "Si 2.136 2.974 36.297", "Si -3.603 9.754 36.623", "Si 0.050 5.495 30.819", "Si 1.983 6.845 30.789", "Si -1.864 2.771 32.699", "Si 0.055 4.135 32.746", "Si 0.058 5.473 34.702", "Si 1.972 6.841 34.601", "Si -1.982 2.729 36.527", "Si 0.043 4.068 36.638", "Ti 1.284 3.512 38.974", "Ti -7.479 5.600 38.981", "Si -0.316 5.497 38.734", "Si -1.049 2.488 38.863", "Ti -1.182 4.154 40.785", "Ti 1.225 3.489 42.589", "Ti -7.486 5.560 42.585", "Ti 1.626 6.244 40.642", "Si 0.229 1.950 40.793", "Si -0.044 5.631 42.551", "Si -1.236 2.326 42.582", "Si -4.761 9.552 40.786", "Ti -1.159 4.162 44.399", "Ti 1.638 6.248 44.408", "Si 0.242 1.935 44.415", "Si -4.772 9.570 44.423", "Ti -2.712 6.230 38.798", "Ti -3.650 2.719 38.708", "Si -3.768 8.486 38.906", "Si -5.092 4.772 38.851", "Ti -5.020 6.861 40.746", "Ti -2.611 6.192 42.551", "Ti -3.661 2.848 42.548", "Ti -2.206 8.957 40.814", "Si -3.610 4.637 40.689", "Si -3.916 8.308 42.607", "Si -5.042 5.075 42.576", "Si -0.931 6.825 40.672", "Ti -5.025 6.872 44.420", "Ti -2.204 8.982 44.405", "Si -3.599 4.659 44.398", "Si -0.921 6.846 44.395", "Si -5.263 6.864 38.016", "Si 1.815 6.031 37.856", "Ti 1.235 3.480 46.246", "Ti -7.495 5.574 46.248", "Si -0.051 5.612 46.237", "Si -1.216 2.349 46.239", "Ti -1.168 4.169 48.072", "Ti 1.241 3.480 49.911", "Ti -7.497 5.579 49.913", "Ti 1.647 6.257 48.073", "Si 0.244 1.946 48.071", "Si -0.048 5.615 49.897", "Si -1.208 2.353 49.898", "Si -4.765 9.573 48.072", "Ti -1.162 4.168 51.736", "Ti 1.244 3.487 53.567", "Ti -7.494 5.583 53.567", "Ti 1.649 6.264 51.736", "Si 0.251 1.951 51.736", "Si -0.045 5.616 53.567", "Si -1.208 2.355 53.567", "Si -4.762 9.579 51.736", "Ti -2.612 6.196 46.235", "Ti -3.652 2.849 46.233", "Si -3.896 8.329 46.245", "Si -5.059 5.066 46.241", "Ti -5.021 6.885 48.074", "Ti -2.608 6.201 49.909", "Ti -3.650 2.855 49.910", "Ti -2.199 8.979 48.075", "Si -3.604 4.666 48.068", "Si -3.897 8.336 49.897", "Si -5.057 5.074 49.898", "Si -0.916 6.850 48.067", "Ti -5.011 6.890 51.736", "Ti -2.606 6.209 53.567", "Ti -3.645 2.861 53.567", "Ti -2.201 8.986 51.736", "Si -3.598 4.673 51.736", "Si -3.894 8.338 53.567", "Si -5.058 5.077 53.567", "Si -0.912 6.857 51.736", "H -2.455 5.584 37.113"]}, "notes_on_the_results": {"warnings": ["In r²SCAN the fit leaves TiSi under a mean pressure of 5.2 GPa, which can move a misfitting dopant's energy there by tenths of an eV from a relaxed film's."]}, "run_times": ["r²SCAN relaxation in our DFT code, 34 runs (176 to 177 atoms): 225 to 2,587 s each on 16 vCPUs (AMD EPYC, Intel Xeon).", "search of the dopant's sites with the learned potential PET-MAD (176 atoms): 938 s on 16 vCPUs (AMD EPYC).", "r²SCAN single point in our DFT code, 21 runs (2 to 177 atoms): 3 to 848 s each on 16 vCPUs (AMD EPYC).", "run in our DFT code that needed a larger machine (177 atoms): 989 s on 16 vCPUs (AMD EPYC).", "r²SCAN relaxation in our DFT code, 5 runs (177 to 353 atoms): 322 to 538 s each on 32 vCPUs (AMD EPYC).", "HSE06 single point in our DFT code, 8 runs (176 to 177 atoms): 309 to 551 s each on 32 vCPUs (AMD EPYC).", "r²SCAN single point in our DFT code, 4 runs (352 to 353 atoms): 238 to 522 s each on 32 vCPUs (AMD EPYC).", "r²SCAN band edges of a bulk crystal in our DFT code, 2 runs (2 atoms): 5 s each on 16 vCPUs (AMD EPYC).", "HSE06 band edges of a bulk crystal in our DFT code (2 atoms): 7 s on 16 vCPUs (AMD EPYC)."]}